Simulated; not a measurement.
{"formula": "MnPd8Ga2", "space_group": "C2/m", "property": "electric field gradients and quadrupole couplings", "method": {"name": "r²SCAN", "program": "our DFT code", "known_error": "In our tests on 74 crystals, none a known magnet or with a U, 83 quadrupole couplings lay typically 10% from the measured ones, but small ones can be far off, and in four salts with nearly degenerate d orbitals Fe's Mössbauer splittings were mostly 1.6 to 3 times too large."}, "notes": ["The gradients are for atoms at rest. Vzz is the tensor's principal value of largest size. A coupling is the size of eQVzz/h, for the isotope's tabulated quadrupole moment Q (Stone, IAEA, INDC(NDS)-0833, 2021). A site's number counts its element's sites in the structure's order.", "The gradients are those of the magnetic state, whose order, uneven filling of the orbitals or slight distortion can give a site a gradient or an asymmetry that the structure's symmetry forbids. Where it makes a site's atoms differ, the largest is given. An NQR line leaves out the hyperfine field of that order, which would split it.", "The remaining notes are on the crystal's structure and ground state.", "r²SCAN can give a metal moments that are too large, or that the real one lacks, and can choose the wrong order."], "caution": "Some of these results are doubtful; see the notes after them.", "structure": {"cell": {"a": 13.572, "b": 4.075, "c": 6.276, "beta": 110.3}, "sites": [["Mn", "2a", 0, 0, 0], ["Pd", "4i", 0.104, 0, 0.4667], ["Pd", "4i", 0.177, 0, 0.9304], ["Pd", "4i", 0.3467, 0, 0.7819], ["Pd", "4i", 0.4598, 0, 0.2682], ["Ga", "4i", 0.284, 0, 0.3409]], "relaxed_in": "r²SCAN", "starting_structure": "a calculated one from the Alexandria database"}, "values": {"sites": {"Mn": {"Vzz_1e21_V_per_m2": -1.73, "asymmetry": 0.35, "isotope": "55Mn", "quadrupole_coupling_size_MHz": 13.8, "highest_NQR_line_MHz": 4.04}, "Pd1": {"Vzz_1e21_V_per_m2": 2.63, "asymmetry": 0.14, "isotope": "105Pd", "quadrupole_coupling_size_MHz": 42.0, "highest_NQR_line_MHz": 12.6}, "Pd2": {"Vzz_1e21_V_per_m2": 2.25, "asymmetry": 0.72, "isotope": "105Pd", "quadrupole_coupling_size_MHz": 35.9, "highest_NQR_line_MHz": 9.94}, "Pd3": {"Vzz_1e21_V_per_m2": -4.61, "asymmetry": 0.76, "isotope": "105Pd", "quadrupole_coupling_size_MHz": 73.6, "highest_NQR_line_MHz": 20.3}, "Pd4": {"Vzz_1e21_V_per_m2": 3.46, "asymmetry": 0.07, "isotope": "105Pd", "quadrupole_coupling_size_MHz": 55.3, "highest_NQR_line_MHz": 16.6}, "Ga": {"Vzz_1e21_V_per_m2": -3.5, "asymmetry": 0.76, "Vzz_axis": "at 19° to its shortest bond (to Pd)", "isotope": "69Ga", "quadrupole_coupling_size_MHz": 14.5, "highest_NQR_line_MHz": 7.89}}}, "ground_state": {"method": "r²SCAN", "program": "our DFT code", "energy_above_hull_meV_per_atom": 34, "magnetic_order": "antiferromagnetic"}, "notes_on_the_results": {"notes": ["By Löwdin's projections, Ga's p orbital along the axis of Vzz holds 0.77 electrons, and the two across it 0.70 each on average. These counts move charge from anions to cations, so they compare only between sites with like neighbours, and to about 0.03 electron. In our tests an imbalance of under 0.2 electron followed the gradient poorly.", "The gradient at Pd1, Pd2, Pd3 and Pd4 is what is left of large parts that cancel. In our repeats of gradients over 0.3 × 10²¹ V/m² that passed our other checks, our DFT code's and VASP's sizes differed by over a quarter at 3 of 36 sites of Pd and 12 of 55 of Pt.", "At Mn, Pd1, Pd2, Pd3 and Pd4, a coarser mesh of k-points may change the gradient by up to a quarter, or by 0.04 × 10²¹ V/m² where it is small."]}, "run_times": {"this_property": ["Our DFT code, r²SCAN single point with electric field gradients, 2 runs (22 atoms, spin-polarised): 1.7 min (288 k-points) and 3.6 min (625 k-points) on 16 vCPUs (Intel Xeon).", "Our DFT code, r²SCAN single point (22 atoms, 288 k-points, spin-polarised): 2.6 min on 16 vCPUs (Intel Xeon).", "Together these used 2.1 vCPU-hours."]}}